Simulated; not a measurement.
{"formula": "BaHfOS2", "space_group": "P4/mmm", "property": "orbital make-up of the electronic states", "method": {"name": "r²SCAN, with Löwdin's projections of the states", "program": "our DFT code", "known_error": "In our tests on 61 crystals, our DFT code and VASP agreed within 0.05 eV on a centre and 1 point on a share nine times in ten, but another choice of orbitals often changes a share by 10 to 60% of itself, and typically moves a centre by 0.1 eV, or by 0.3 for an early metal's d and 0.7 for a metal's p."}, "notes": ["Our DFT code projects the states on free atoms' orbitals, made orthogonal by Löwdin's method, and our own script averages over energy, so counts and shares are approximate.", "A shell's centre is the mean energy of the middle 80% of its filled states, over all its element's atoms, and its marks are the means around their 10% and 90% points. Its count includes its share of the bonds, so a formally empty shell has one too.", "What a shell has below the lowest energy that is counted, as in the 2s bands of N, O and F, is left out, so its count can be short.", "Energies are from the valence-band top, and states are counted down to −12 eV, or −17 for Ba 5p. A shell may have gaps between its marks, so its centre is a mean and needn't be a level. Weight in a distant band can pull a mark far out, and the centre too.", "The shares of the highest filled and the lowest empty state are means over any states that are degenerate with them. Those within 0.3 eV can differ, since a flatter band nearby can outweigh that state.", "The rest of the states lies in shells that aren't named, such as most elements' outer s, or in no orbital, as between the atoms. Most metals' empty p shells aren't projected on, so their neighbours' counts and shares take in part of that weight.", "The empty d shell of Ba is projected on for the shares, and not for the counts.", "The d shell of Ba is wide enough to take in part of the neighbours' states, so its weight in the filled states can be too high.", "These states are calculated without spin–orbit coupling, which would split Ba 5p and Hf 5d.", "The remaining notes are on the crystal's structure and ground state.", "The gap in r²SCAN is typically 20 to 30% too narrow, by our tests."], "values": {"filled_shells": {"Ba 5p": {"electrons_per_atom": 6.0, "centre_eV": -11.8, "lower_mark_eV": -12.7, "upper_mark_eV": -10.8}, "Hf 5d": {"electrons_per_atom": 2.2, "centre_eV": -2.92, "lower_mark_eV": -7.2, "upper_mark_eV": -1.4}, "O 2p": {"electrons_per_atom": 5.0, "centre_eV": -2.21, "lower_mark_eV": -4.1, "upper_mark_eV": -0.5}, "S 3p": {"electrons_per_atom": 5.0, "centre_eV": -1.72, "lower_mark_eV": -3.5, "upper_mark_eV": -0.4}}, "shares_within_0.3_eV_of_the_valence_band_top_percent": {"S 3p": 70, "O 2p": 25, "Ba 5d": 2, "Hf 5d": 1, "the rest": 2}, "shares_within_0.3_eV_of_the_conduction_band_bottom_percent": {"Hf 5d": 75, "Ba 5d": 16, "S 3p": 4, "the rest": 4}, "shares_of_the_highest_filled_state_percent": {"S 3p": 99, "the rest": 1}, "shares_of_the_lowest_empty_state_percent": {"Hf 5d": 78, "Ba 5d": 19, "the rest": 4}}, "structure": {"cell": {"a": 5.128, "c": 4.062}, "sites": [["Ba", "1a", 0, 0, 0], ["Hf", "1d", 0.5, 0.5, 0.5], ["O", "1c", 0.5, 0.5, 0], ["S", "2e", 0, 0.5, 0.5]], "relaxed_in": "r²SCAN", "starting_structure": "a calculated one from the Alexandria database"}, "ground_state": {"method": "r²SCAN", "program": "our DFT code", "energy_above_hull_meV_per_atom": 89, "magnetic_order": "none"}, "notes_on_the_results": {"notes": ["The highest energy at which Ba 5p holds most of the states is −11.63 eV, with no empty range between that and the next filled states."]}, "run_times": {"this_property": ["Our DFT code, r²SCAN single point with density of states, 2 runs (5 atoms, 150 k-points, 1,694-point k-mesh for the density of states): 15 to 16 s each on 4 vCPUs (AMD EPYC).", "Of these, the runs added for the analysis of the shells (methods run: r²SCAN) used 64 vCPU-seconds.", "Of these, the runs added for the analysis of the band edges (methods run: r²SCAN) used 60 vCPU-seconds.", "A calculation may also rest on runs that weren't added for it."]}}